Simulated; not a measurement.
{"formula": "Ti2Fe2CoRhAl2", "space_group": "P-4m2", "property": "orbital make-up of the electronic states", "method": {"name": "r²SCAN, with Löwdin's projections of the states", "program": "our DFT code", "known_error": "In our tests on 61 crystals, our DFT code and VASP agreed within 0.05 eV on a centre and 1 point on a share nine times in ten, but another choice of orbitals often changes a share by 10 to 60% of itself, and typically moves a centre by 0.1 eV, or by 0.3 for an early metal's d and 0.7 for a metal's p."}, "notes": ["Our DFT code projects the states on free atoms' orbitals, made orthogonal by Löwdin's method, and our own script averages over energy, so counts and shares are approximate.", "A shell's centre is the mean energy of the middle 80% of its filled states, over all its element's atoms, and its marks are the means around their 10% and 90% points. Its count includes its share of the bonds, so a formally empty shell has one too.", "Energies are from the valence-band top, and states are counted down to −12 eV, or −17 for Ti 3d and Al 3p. A shell may have gaps between its marks, so its centre is a mean and needn't be a level. Weight in a distant band can pull a mark far out, and the centre too.", "The shares of the highest filled and the lowest empty state are means over any states that are degenerate with them. Those within 0.3 eV can differ, since a flatter band nearby can outweigh that state.", "The rest of the states lies in shells that aren't named, such as most elements' outer s, or in no orbital, as between the atoms. Most metals' empty p shells aren't projected on, so their neighbours' counts and shares take in part of that weight.", "The remaining notes are on the crystal's structure and ground state.", "r²SCAN puts the magnetic metals Cr, Fe and Co too low in energy beside many of their compounds, so one that has been made can seem unstable, most of all where that element is among its competing phases.", "In an intermetallic compound, boride, carbide or silicide of a transition metal, the gap in r²SCAN can be too wide as well as too narrow."], "structure": {"cell": {"a": 4.133, "c": 5.851}, "sites": [["Ti", "2g", 0, 0.5, 0.2433], ["Fe", "1a", 0, 0, 0], ["Fe", "1c", 0.5, 0.5, 0.5], ["Co", "1b", 0.5, 0.5, 0], ["Rh", "1d", 0, 0, 0.5], ["Al", "2g", 0, 0.5, 0.7539]], "relaxed_in": "r²SCAN", "starting_structure": "a calculated one from the Open Quantum Materials Database"}, "values": {"filled_shells": {"Ti 3d": {"electrons_per_atom": 2.9, "centre_eV": -2.47, "lower_mark_eV": -5.0, "upper_mark_eV": -0.9}, "Fe 3d": {"electrons_per_atom": 7.1, "centre_eV": -1.54, "lower_mark_eV": -3.4, "upper_mark_eV": -0.8}, "Co 3d": {"electrons_per_atom": 7.9, "centre_eV": -2.16, "lower_mark_eV": -3.4, "upper_mark_eV": -1.0}, "Rh 4d": {"electrons_per_atom": 8.3, "centre_eV": -3.6, "lower_mark_eV": -5.2, "upper_mark_eV": -1.7}, "Al 3p": {"electrons_per_atom": 2.5, "centre_eV": -3.42, "lower_mark_eV": -5.7, "upper_mark_eV": -1.1}}, "shares_within_0.3_eV_of_the_valence_band_top_percent": {"Fe 3d": 34, "Ti 3d": 33, "Co 3d": 12, "Rh 4d": 6, "Al 3p": 5, "the rest": 10}, "shares_within_0.3_eV_of_the_conduction_band_bottom_percent": {"Fe 3d": 43, "Co 3d": 39, "Ti 3d": 10, "Al 3p": 4, "Rh 4d": 1, "the rest": 3}, "shares_of_the_highest_filled_state_percent": {"Ti 3d": 42, "Fe 3d": 25, "Co 3d": 12, "Al 3p": 5, "Rh 4d": 4, "the rest": 12}, "shares_of_the_lowest_empty_state_percent": {"Fe 3d": 51, "Co 3d": 45, "Ti 3d": 3}}, "ground_state": {"method": "r²SCAN", "program": "our DFT code", "energy_above_hull_meV_per_atom": 8, "magnetic_order": "none"}, "run_times": {"this_property": ["Our DFT code, r²SCAN single point with density of states (8 atoms, 245 k-points, 1,960-point k-mesh for the density of states): 63 s on 4 vCPUs (AMD EPYC)."]}}